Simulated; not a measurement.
{"formula": "CH3Br", "space_group": "Cmc2_1", "property": "relaxed structure and formation energy", "method": {"name": "r²SCAN+rVV10", "program": "dft", "known_error": "On molecular and organic crystals with hydrogen in our tests, none with a Hubbard U, it put 14 formation energies 0.1 eV per atom below their measured enthalpies, and made volumes 5% too small, on average. Its competing phases and elements may have used any of our builds. Put on one zero, their energies agreed within 0.13 meV per atom in nine of ten, but about one magnetic run in fifty ended in another state."}, "notes": ["A learned potential took the relaxation's first steps, and DFT finished it. No distortion of lower symmetry was looked for, except any that an order of spins or orbitals brings, so the crystal may be unstable against one.", "The hull is built from a list of measured and predicted phases of these elements, in the same method. Most of those were relaxed by a learned potential and then loosely by DFT, which in a few left the potential's cell as it was.", "The formation energy leaves out zero-point energy, which matters with so much hydrogen.", "The cohesive energy is relative to free atoms, and not to free molecules.", "An organic compound can lie far above the hull and still keep, since its bonds change only over high barriers.", "A label such as H1 counts that element's sites, in the structure's order.", "The formation energy is relative to graphite, H₂ molecules and solid Br₂.", "Our list of phases has no other structure of this formula, so none was compared.", "In a crystal of molecules, the gap in r²SCAN+rVV10 was typically 35 to 45% narrower than by G₀W₀ in our tests."], "structure": {"cell": {"a": 6.455, "b": 5.179, "c": 7.584}, "sites": [["C", "4a", 0, 0.1141, 0], ["H", "4a", 0, 0.0712, 0.4333], ["H", "8b", 0.1397, 0.1416, 0.0775], ["Br", "4a", 0, 0.3806, 0.817]], "relaxed_in": "r²SCAN+rVV10", "before_relaxation": {"source": "a calculated one from the Materials Project", "space_group": "Cmc2_1", "cell": {"a": 6.993, "b": 5.572, "c": 8.082}, "sites": [["C", "4a", 0, 0.1148, 0], ["H", "4a", 0, 0.0587, 0.4377], ["H", "8b", 0.1295, 0.1394, 0.0738], ["Br", "4a", 0, 0.3639, 0.8282]]}}, "values": {"formation_energy_eV_per_atom": -0.19, "energy_above_hull_meV_per_atom": 44, "cohesive_energy_eV_per_atom": 3.43, "band_gap_eV": 4.98, "gap_is_direct": false, "least_direct_gap_eV": 5.06, "density_g_per_cm3": 2.49, "volume_Å3_per_atom": 12.68, "magnetic_order": "none", "dimensions_of_bonding": 0, "is_polar": true, "nearest_neighbours_Å": {"C–H": 1.08, "C–Br": 1.96}, "neighbours": {"C": "3 H (1 at 1.08 and 2 at 1.09 Å) and 1 Br at 1.96 Å", "H1": "1 C at 1.08 Å", "H2": "1 C at 1.09 Å", "Br": "1 C at 1.96 Å"}, "lowest_mixture_of_other_formulas": [{"formula": "CH4", "space_group": "I-43m", "share_of_atoms": 0.5, "formation_energy_eV_per_atom": -0.258, "structure_is_from": "the Materials Project"}, {"formula": "HBr", "space_group": "Cmc2_1", "share_of_atoms": 0.4, "formation_energy_eV_per_atom": -0.264, "structure_is_from": "the Materials Project"}, {"formula": "C", "share_of_atoms": 0.1}], "energy_above_that_mixture_meV_per_atom": 44}, "notes_on_the_results": {"notes": ["The strongest bonds, judged by their lengths, form separate CH₃Br groups, and the shortest contact between those is H–H at 2.87 Å. Between atoms other than H it is C–Br at 3.51 Å.", "No moments survive from a start with parallel spins.", "The band gap is indirect, from Γ to a point near k = (0, 0.35, 0). The least direct gap lies at a point near k = (0.03, 0.39, 0). Here k is in the reciprocal axes of the conventional cell."]}, "run_times": {"relaxation_and_ground_state": ["r²SCAN+rVV10 single point (10 atoms, 72 k-points, spin-polarised): 11 s on 4 vCPUs (Intel Xeon Platinum 8488C).", "r²SCAN+rVV10 relaxation, 2 runs (10 atoms): 8 s (72 k-points, 9 steps) and 8 s (294 k-points, 2 steps) on 4 vCPUs.", "r²SCAN+rVV10 single point with band energies, 3 runs (10 atoms, 96 k-points): from 5 s (bands at 29 k-points) to 8 s (bands at 22 k-points) on 4 vCPUs, summing to 20 s.", "Together these used 3.1 vCPU-minutes."]}}